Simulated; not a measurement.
{"formula": "Zr3TiZn4", "space_group": "P4/mmm", "property": "magnetic moments under pressure", "method": {"name": "r²SCAN, from cells of slightly less and more volume with the shape and atoms relaxed, at 0 K", "program": "dft", "known_error": "In our tests of r²SCAN on three strongly magnetic metals, the net moment's fall with pressure was within 12% of the measured one in two of them, but three times too small in YFe₂, and in 29 crystals whose d ln m/d ln V was 1 or more, another meta-GGA found no magnetic order in half, and typically differed by a factor of two in the rest."}, "caution": "The crystal's structure or ground state is in some doubt; see the notes after the results.", "values": {"log_moment_slope_with_log_volume": 15.8, "hydrostatic_bulk_modulus_GPa": 113}, "structure": {"cell": {"a": 3.271, "c": 13.136}, "sites": [["Zr", "1a", 0, 0, 0], ["Zr", "2g", 0, 0, 0.258], ["Ti", "1b", 0, 0, 0.5], ["Zn", "2h", 0.5, 0.5, 0.129], ["Zn", "2h", 0.5, 0.5, 0.3909]], "relaxed_in": "r²SCAN", "starting_structure": "a calculated one from the Alexandria database"}, "ground_state": {"method": "r²SCAN", "program": "dft", "energy_above_hull_meV_per_atom": 14, "magnetic_order": "antiferromagnetic", "kind_of_order_is_decided_in_this_method": false}, "notes_on_the_results": {"notes": ["With 2% less and more volume (steps of 0.02 in ln V), and the shape and atoms relaxed, in the same magnetic order, the pressure changes by +2.35 and −2.16 GPa, which is a bulk modulus of 113 GPa. Each 1% of volume changes a by 0.35% and c by 0.29%.", "The integral of the spin density's size, which is 0.08 μB per atom, changes by −37.35% when squeezed and by +25.70% when stretched, so d ln m/d ln V is 15.76.", "The remaining notes are on the crystal's structure and ground state.", "The magnetic order is undecided, since the lowest states are too close to rank with confidence. Only some starts reach its moments, and DFT often gives such a metal moments that the real one lacks, so this one's may not be real."]}, "run_times": {"this_property": ["r²SCAN relaxation in a fixed cell, 7 runs (16 atoms, 320 k-points, spin-polarised): from 49 s (1 step) to 1.8 min (3 steps) on 16 vCPUs (AMD EPYC), summing to 10 min."]}}